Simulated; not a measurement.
{"film": "amorphous In–Zn oxide (In:Zn = 5:1)", "defect": "one H in an oxygen vacancy", "method": "Plane-wave PAW DFT in VASP 6.6.1, with the potentials In_d, Ga_d_GW, Zn, O and H, at 450 eV, in a periodic amorphous cell of about 72 metal atoms, made self-consistent at the one k-point (¼, ¼, ¼). Each run begins with a rough one in PBEsol, which in a charged cell gives a BRMIX warning, as it starts from neutral atoms. Every run is a single point at a structure that r²SCAN relaxed in our DFT code, in a cell that a learned potential had quenched. A defect's structure is a minimum from a search about one site. It needn't be the lowest there, nor its charge the stable one. The cell has one defect for about 100 O, and a uniform background cancels any charge. Its O are matched to the perfect film's by the least movement, which also names any vacant site, and a distance from the defect is from the nearest of that site and its H. r²SCAN and LAK are meta-GGAs, and HSE06 is a screened hybrid. A shift is a core electron's binding energy, as XPS sees it, less its element's mean in the perfect cell. An initial-state shift has no hole, and is that of the depth of r²SCAN's 1s level, for the metals too. A shift with the hole comes from the cost in total energy of taking an electron from one atom's O 1s, In 3d, Ga 2p or Zn 2p shell and out of the cell, while the valence electrons relax, without spin, and the atoms and the other core electrons are held. That cost less the 1s level's depth is set against its mean over eight O, or two atoms of that metal, drawn at random from the perfect cell, and the difference is added to the initial-state shift. A defect's cell is aligned with the perfect one on the levels of the half of the atoms that lie furthest from the defect. The atoms described are any hydroxyl's O, the nearest metal to any H on metal and, where electrons are trapped, the nearby metal or pair of metals whose spheres gain most s electrons in r²SCAN. Beside an H, those must also match the metals that hold the electrons in our DFT code. If that leaves no O or no metal, the most changed one is added, which is that within 4 Å whose 1s level the defect moves most, up or down. In, Ga and Zn count as bonded to O within 2.65, 2.35 and 2.5 Å, and to H within 2.45, 2.2 and 2.25, and H to O within 1.3.", "film's_making": "The film is modelled by 7 cubic, periodic and stoichiometric cells of 174 atoms, with no surface and no hydrogen of their own. A learned potential cooled each from a melt, at 30 K/ps from 1,900 to 700 K, at no pressure. Most compositions were cooled more slowly, but those like this one then tend to crystallise. 1 more of this film's cells was dropped for beginning to crystallise. r²SCAN relaxed the cells to zero pressure, though a cube keeps a shear stress of about 1 GPa, and aged them: it put a vacancy (neutral, and +2) or a proton at each O, or a hydride beside each metal atom, relaxed, undid that and relaxed again, and kept any form that was over 0.04 eV lower with no O–O or metal–metal bond. A wider search can still find lower ones. A sputtered or ALD film isn't made so, and its structure may differ.", "known_errors": "An initial-state shift can have the wrong sign beside a defect: in our first 450 or so defects, r²SCAN's hole added 0.4 to 1.0 eV at a hydroxyl, and took 0.3 to 1.0 eV from a metal with trapped electrons, 0.2 ± 0.1 from a hydride's metal and 0.1 ± 0.2 from an O beside a vacancy. Beside a charged defect that was alone, with no free carriers, the shifts would be roughly 0.2 eV higher for each positive charge and lower for each negative one, which can be 100% of them, and that isn't added. The few drawn atoms leave the zero of the shifts with a hole unsure by about 0.04 eV, or 8% of a shift of 0.5 eV. In five defects' cells, a cutoff of 600 eV or four k-points moved r²SCAN's shifts by at most 0.01 eV, or 2% of their mean size. Between gases, such shifts were within about 5% of those of PySCF with all electrons, though each metal had only two or three gases. No larger cell was tried, and no second code has repeated a film.", "lab_check": "Against hydroxyls' measured O 1s shifts in eight crystalline hydroxides and oxyhydroxides, r²SCAN's were 14% (0.16 eV) off on average, mostly too small, which passes our bar of 25%. LAK's and HSE06's were 12% off. In amorphous InGaZnO₄, ZnGa₂O₄ and ZnAl₂O₄, seven separations of O 1s from a metal's line, less the same in that metal's own oxide, were 92% (0.23 eV) off in r²SCAN, which misses that bar, though the sources themselves scatter by 0.1 to 0.3 eV. The shifts of metal–metal bonds in GaSe and InSe had the right sign and were 33% too small, but are too few for a test. No shift at a vacancy or a hydride was checked.", "series": "XPS shifts: single H atoms in oxygen vacancies in amorphous In–Zn oxide (In:Zn = 5:1)", "cell": {"name": "cell 5, site 113", "atoms_with_no_defect": "In60 Zn12 O102", "side_Å": 13.24, "film's_density_g/cm³": 6.63}, "charge": "−1", "hydrogen_is": "H on metal", "metals_about_the_vacant_site_in_the_perfect_film": "In3", "atoms_within_4_Å_of_the_defect_or_described_below,_by_their_numbers_in_this_cell,_xyz_in_Å": "the vacant site: -0.17 0.14 -0.16; H 173: 0.00 0.00 0.00; In 50: -0.18 0.77 1.59; In 37: -0.52 -1.54 -1.11; O 116: -0.82 2.53 0.47; O 168: 1.74 -1.76 -0.82; O 76: -0.94 -2.53 0.69; O 74: -0.09 -0.58 -3.07; O 156: -2.51 -1.01 -1.69; O 85: 0.11 2.24 -2.46; O 99: 1.60 1.66 2.26; Zn 62: 3.26 -0.67 -0.06; O 130: 0.42 -0.53 3.29; In 1: -2.78 2.25 -0.57; Zn 68: -2.44 -1.86 1.63; O 145: -1.94 1.09 2.72; In 31: 0.45 3.51 -0.94; Zn 65: 1.94 -2.86 0.79; O 120: 2.98 -1.30 1.80; In 13: 1.21 0.90 -3.55; O 109: -3.82 -0.78 0.90; In 16: -2.22 -0.15 -3.56; O 172: -2.89 1.74 -2.60", "about_this_form": ["In r²SCAN this form's highest filled level lies over the conduction edge or within 0.3 eV of it, so in a larger cell the band may take its electrons.", "The perfect film here is a lower form of the cell, to which the search for this defect led, though the drawn atoms are the first form's.", "Its H is bonded as at charge +1, and metals nearby trap the two further electrons. Except in Ga-rich films with no In, such forms nearly always lie over their site's form at +1 in HSE06, even with the Fermi level at the conduction edge."], "atoms": [{"line": "O 1s of atom 109", "is": "the most changed O within 4 Å", "neighbours_(and_how_many_O_each_metal_has)": "Zn at 1.90 Å (4 O), In at 2.14 Å (5 O), In at 2.17 Å (6 O), In at 2.48 Å (7 O)", "from_the_defect_Å": 3.91, "in_the_perfect_film": "Zn at 2.02 Å (4 O), In at 2.09 Å (5 O), In at 2.16 Å (5 O), In at 2.47 Å (6 O)", "moved_from_there_Å": 0.94, "initial-state_shift_in_r²SCAN_eV": -0.71, "of_which_the_change_from_the_perfect_film_eV": -0.99, "shift_with_the_hole_eV": {"r²SCAN": -0.83, "LAK": -0.9, "HSE06": -0.93}}, {"line": "In 3d of atom 50", "is": "the nearest metal to an H on metal", "neighbours": "O at 2.11, 2.11, 2.17 and 2.22 Å; H at 1.77 Å; nearest metal Zn at 3.18 Å", "from_the_defect_Å": 1.77, "in_the_perfect_film": "O at 2.04, 2.08, 2.15, 2.20 and 2.22 Å; nearest metal In at 3.10 Å", "moved_from_there_Å": 0.19, "initial-state_shift_in_r²SCAN_eV": 0.34, "of_which_the_change_from_the_perfect_film_eV": 0.25, "shift_with_the_hole_eV": {"r²SCAN": 0.15, "LAK": 0.11, "HSE06": 0.15}}, {"line": "In 3d of atom 1", "is": "a metal with a share of the trapped electrons", "neighbours": "O at 2.10, 2.17 and 2.24 Å; nearest metal In at 2.78 Å", "from_the_defect_Å": 3.39, "in_the_perfect_film": "O at 2.06, 2.10, 2.16, 2.18 and 2.26 Å; nearest metal In at 3.10 Å", "moved_from_there_Å": 1.47, "s_electrons_gained_in_r²SCAN": 0.24, "initial-state_shift_in_r²SCAN_eV": 0.38, "of_which_the_change_from_the_perfect_film_eV": 0.16, "shift_with_the_hole_eV": {"r²SCAN": -0.25, "LAK": -0.28, "HSE06": -0.29}}], "other_atoms_within_4_Å": {"columns": "the atom (and its neighbours), its distance from the defect in Å, its initial-state shift in r²SCAN, and the change in that from the perfect film, in eV", "rows": ["In 37 (5 O and 1 H, was 6 O) 1.96 -0.23 0.42", "O 116 (In3Zn) 2.56 0.08 -0.13", "O 168 (InZn3) 2.61 -0.14 0.05", "O 76 (In2Zn) 2.78 -0.67 0.17", "O 74 (In4) 3.00 0.06 0.08", "O 156 (In3, was In4) 3.02 -0.70 -0.53", "O 85 (In3) 3.13 0.00 -0.13", "O 99 (In4) 3.23 0.13 -0.08", "Zn 62 (4 O) 3.33 0.41 0.06", "O 130 (In3Zn) 3.36 -0.15 -0.13", "Zn 68 (4 O) 3.48 -0.28 -0.31", "O 145 (In3) 3.51 -0.06 -0.01", "In 31 (5 O, was 6 O) 3.52 0.00 -0.04", "Zn 65 (5 O) 3.54 -0.16 0.07", "O 120 (In2Zn2) 3.72 -0.15 0.07", "In 13 (4 O) 3.74 0.18 -0.12", "In 16 (6 O) 3.99 -0.44 -0.18", "O 172 (In4) 3.99 0.02 -0.08"]}, "initial-state_shifts_in_r²SCAN_of_the_cell's_101_O": {"mean_change_from_the_perfect_film_of_the_12_within_4_Å_eV": -0.14, "greatest_eV": {"here": 0.81, "at_the_same_sites_in_the_perfect_film": 0.79}, "number_over_+0.8_eV": {"here": 1, "at_the_same_sites_in_the_perfect_film": 0}}, "rough_addition_to_the_shifts_beside_the_defect_if_it_were_alone,_with_no_background_or_free_carriers,_as_a_point_charge_in_the_film's_calculated_static_permittivity_eV": -0.17, "mean_seconds_for_one_hole_on_16_vCPUs,_with_the_last_two_starting_from_r²SCAN's_orbitals": {"the start in PBEsol": 228, "r²SCAN": 346, "LAK": 527, "HSE06": 2556}, "run_times": ["r²SCAN ground state, with core levels and field gradients, in VASP, 2 runs (174 atoms): 610 to 719 s each on 16 vCPUs (AMD EPYC).", "single points with a core hole in r²SCAN, then LAK, then HSE06, in VASP, 3 runs (174 atoms): 2,835 to 4,747 s each on 16 vCPUs (AMD EPYC).", "LAK ground state, with core levels and field gradients, in VASP (174 atoms): 861 s on 16 vCPUs (AMD EPYC).", "HSE06 ground state, with core levels and field gradients, in VASP (174 atoms): 2,064 s on 16 vCPUs (AMD EPYC)."]}